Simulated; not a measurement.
{"formula": "BaTh2ZnP4", "space_group": "Cmcm", "property": "relaxed structure and formation energy", "method": {"name": "r²SCAN+rVV10", "program": "our DFT code"}, "notes": ["A learned potential took the relaxation's first steps, and DFT finished it. No distortion of lower symmetry was looked for, except any that an order of spins or orbitals brings, so the crystal may be unstable against one.", "The values with spin–orbit coupling rest on a further run, with no atom moved. All the others leave it out. In our tests on ThN and ThTe, the coupling raised the formation energy by 0.01 eV per atom in our DFT code, but by 0.06 and 0.03 in VASP.", "The hull is built from a list of measured and predicted phases of these elements, in the same method. Most of those were relaxed by a learned potential and then loosely by DFT, which in a few left the potential's cell as it was.", "In our tests the cohesive energies of Th to Cm missed by up to 1 eV per atom.", "A label such as P1 counts that element's sites, in the structure's order.", "The formation energy is relative to bcc Ba, fcc Th, hcp Zn and black P (measured enthalpies usually start from red P or else from white P, which lies higher).", "Our list of phases has no other structure of this formula, so none was compared.", "Thorium has no stable isotope, so this crystal is radioactive."], "caution": "Some of these results are doubtful; see the notes after them.", "structure": {"cell": {"a": 4.184, "b": 14.096, "c": 14.086}, "sites": [["Ba", "4c", 0, 0.1073, 0.25], ["Th", "8f", 0, 0.3663, 0.0579], ["Zn", "4c", 0, 0.8399, 0.25], ["P", "4a", 0, 0, 0], ["P", "4c", 0, 0.4329, 0.25], ["P", "8f", 0, 0.2627, 0.6159]], "relaxed_in": "r²SCAN+rVV10", "before_relaxation": {"source": "a calculated one from the Alexandria database", "space_group": "Cmcm", "cell": {"a": 4.204, "b": 14.177, "c": 14.111}, "sites": [["Ba", "4c", 0, 0.1081, 0.25], ["Th", "8f", 0, 0.3667, 0.0578], ["Zn", "4c", 0, 0.8413, 0.25], ["P", "4a", 0, 0, 0], ["P", "4c", 0, 0.434, 0.25], ["P", "8f", 0, 0.2618, 0.6147]]}}, "values": {"formation_energy_eV_per_atom": -1.375, "energy_above_hull_meV_per_atom": 4, "cohesive_energy_eV_per_atom": 5.22, "band_gap_eV": 0.45, "gap_is_direct": false, "least_direct_gap_eV": 0.58, "density_g_per_cm3": 6.32, "volume_Å3_per_atom": 25.96, "magnetic_order": "none", "formation_energy_with_spin_orbit_eV_per_atom": -1.375, "band_gap_with_spin_orbit_eV": 0.43, "least_direct_gap_with_spin_orbit_eV": 0.57, "dimensions_of_bonding": 3, "is_polar": false, "nearest_neighbours_Å": {"Zn–P": 2.38, "Th–P": 2.85, "Ba–P": 3.23}, "neighbours": {"Ba": "8 P (2 at 3.23, 4 at 3.36 and 2 at 3.83 Å) and 1 Zn at 3.77 Å [1 more P at 4.59 Å]", "Th": "6 P at 2.85 to 2.93 Å [ThP₆ octahedron, angles 85 to 95°]", "Zn": "4 P (2 at 2.38 and 2 at 2.47 Å) [ZnP₄ tetrahedron, angles 105 to 116°]", "P1": "4 Th at 2.93 Å and 2 Ba at 3.83 Å", "P2": "2 Zn at 2.47 Å (116° apart), 2 Th at 2.86 Å and 2 Ba at 3.23 Å", "P3": "1 Zn at 2.38 Å, 3 Th (1 at 2.85 and 2 at 2.89 Å) and 2 Ba at 3.36 Å"}, "shortest_distances_of_other_pairs_Å": {"Th–Zn": 3.44}, "lowest_mixture_of_other_formulas": [{"formula": "Th3P4", "space_group": "I-43d", "share_of_atoms": 0.438, "formation_energy_eV_per_atom": -1.637, "structure_is_from": "the Materials Project"}, {"formula": "BaZn2P2", "space_group": "Pnma", "share_of_atoms": 0.312, "formation_energy_eV_per_atom": -0.853, "structure_is_by_analogy": true}, {"formula": "BaThP2", "space_group": "R-3m", "share_of_atoms": 0.25, "formation_energy_eV_per_atom": -1.583, "structure_is_from": "Alexandria"}], "energy_above_that_mixture_meV_per_atom": 4}, "notes_on_the_results": {"notes": ["With a gap as narrow as this crystal's, r²SCAN+rVV10 can put the wrong valley lowest, as it does in Ge.", "Through its 8 P, Ba shares faces with 2 Ba, edges with 10 Th and 3 Zn, and corners with 2 Ba, 4 Th and 2 Zn. Through its 6 P, Th shares edges with 5 Ba, 5 Th and 2 Zn, and corners with 2 Ba, 3 Th (Th–P–Th 142 to 180°) and 1 Zn. Through its 4 P, Zn shares edges with 3 Ba and 4 Th, and corners with 2 Ba, 2 Th and 2 Zn (Zn–P–Zn 116°).", "No moments survive from a start with parallel spins.", "The band gap is indirect, from a point near k = (0.15, 0, 0) to the zone-boundary point k = (0, 1, 0). The least direct gap lies at a point near k = (0, 1, 0.17). Here k is in the reciprocal axes of the conventional cell.", "In r²SCAN+rVV10, a gap as narrow as this crystal's is often half the real one, or less."], "on_the_method": {"known_error": "On compounds with a large volume per atom in our tests, it missed measured formation enthalpies by 0.06 eV per atom and volumes by 1.7% on average. Its competing phases and elements may have used any of our builds. Put on one zero, their energies agreed within 0.13 meV per atom in nine of ten, but about one magnetic run in fifty ended in another state."}}, "run_times": {"relaxation_and_ground_state": ["The learned potential PET-MAD, first guess at the structure, which DFT may not use (16 atoms): 12 s on 4 vCPUs (AMD EPYC).", "Our DFT code, r²SCAN+rVV10 single point, 2 runs (16 atoms): 24 s (24 k-points, spin-polarised) and 29 s (40 k-points) on 4 vCPUs (Intel Xeon).", "Our DFT code, r²SCAN+rVV10 single point (16 atoms, 96 k-points): 13 s on 16 vCPUs (Intel Xeon).", "Our DFT code, r²SCAN+rVV10 relaxation (16 atoms, 48 k-points, 6 steps): 9 s on 16 vCPUs (AMD EPYC).", "Our DFT code, r²SCAN+rVV10 single point with band energies, 3 runs (16 atoms, 80 k-points): from 11 s (bands at 10 k-points) to 24 s (bands at 85 k-points) on 16 vCPUs (Intel Xeon), summing to 51 s.", "Our DFT code, r²SCAN+rVV10+SOC single point with band energies (16 atoms, 40 k-points, bands at 13 k-points): 21 s on 16 vCPUs (Intel Xeon).", "Together these used 29 vCPU-minutes."]}}